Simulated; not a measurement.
{"formula": "LuGa", "space_group": "Cmcm", "property": "magnetic ground state among collinear orders", "method": {"name": "r²SCAN", "program": "dft", "known_error": "On metals with no moment on V to Ni or in an f shell in our tests, it told rightly whether a magnet has a net moment or is an antiferromagnet in 4 of 7, gave moments to 7 of 18 that have no magnetic order, and made weak magnets' moments several times too large. Its competing phases and elements may have used one too. Put on one zero, their energies agreed within 0.13 meV per atom in nine of ten, but about one magnetic run in fifty ended in another state."}, "notes": ["The moments are spins alone, and a site's is that within a sphere whose radius is about 0.4 of its atom's shortest bond.", "The polarisation is averaged over about 0.1 eV."], "caution": "Some of these results are doubtful; see the notes after them.", "values": {"magnetic_order": "ferromagnetic", "kind_of_order_is_decided_in_this_method": false, "net_moment_μB_per_formula_unit": 0.19, "magnetisation_T": 0.051, "site_moments_μB": {"Lu": 0.07}, "spin_polarisation_at_fermi_level_percent": 25, "list_of_orders": [{"order": "parallel spins", "energy_meV_per_magnetic_atom": 0}, {"order": "no moments", "energy_meV_per_magnetic_atom": 3.4}]}, "structure": {"cell": {"a": 4.206, "b": 10.52, "c": 3.975}, "sites": [["Lu", "4c", 0, 0.1391, 0.25], ["Ga", "4c", 0, 0.4227, 0.25]], "relaxed_in": "r²SCAN", "starting_structure": "a calculated one from the Materials Project"}, "ground_state": {"method": "r²SCAN", "program": "dft", "energy_above_hull_meV_per_atom": 0}, "notes_on_the_results": {"notes": ["By their coarse meshes of k-points, the list's energies can be several meV off.", "The magnetic order is undecided, since the lowest states are too close to rank with confidence. The values are for one of them. DFT often gives a metal weak moments that the real one lacks, so this one's may not be real.", "This is the lowest state found from seven collinear starts. The list's distances and energies, per Lu, are from rougher runs with fewer k-points, on the structure relaxed from parallel spins. With the two compared states relaxed and with the full k-points, the best other state lies 2.7 meV per Lu higher."]}}